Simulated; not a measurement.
{"material": "amorphous SiO₂/largely crystalline HfO₂ with an oxide layer of 75% Y and 25% P", "family": "dipole layers between amorphous silica and largely crystalline hafnia", "design": {"dopant": "P", "codopant": "Y", "share": 75}, "added_cations_1e14_per_cm2": {"P": 1.81, "Y": 5.44}, "method": "Learned potentials made this structure. NEP89 quenched the two films, and PET-MAD relaxed them, and then, with every mass set to 25 u, melted the middle of the stack at 5000 K, held it at 3200 K for 4.5 ps, cooled it to 1400 K in 9 ps and then to 100 K, and relaxed it. r²SCAN at 500 eV (PAW, Γ point, dipole correction) then relaxed it for up to 12 steps, towards 0.12 eV/Å. Atoms tagged 0 stayed where the potentials put them, and those tagged 2 moved as one body. The undoped stacks' and crystalline oxides' values were calculated beforehand in the DFT code, with the same PAW files. A threshold shift is the vacuum step of a blank, which is the same stack with a layer of HfO₂, less this stack's. In trials with P alone, no chain of bonds joined the silica to the hafnia in 3 of 16 cells. The shift of such a cell is that of two separate faces with the oxide between them, and not of a bonded gate stack.", "check_against_measurements": "This method missed its check: for six elements, differences between mean shifts were 0.32 V off, where 0.25 was allowed and predicting no change gives 0.44. That supports a large change's direction, and not its size. The other quantities are unchecked. No measured shift was compared for P. Measured with Y alone, in other stacks: −0.14 V for 0.1 nm of its oxide, and −0.22 V for 0.7 nm (Zheng et al., IEEE Transactions on Electron Devices, 2022).", "limits": "There is no silicon channel, gate metal or fixed charge, and the layer was put at the interface by hand. The potentials have no explicit long-range electrostatics. PET-MAD's energies favour large dipoles more than r²SCAN's do, so it probably exaggerates differences between layers. The slab's free faces can set its gap. The melt's height is fixed by an assumed volume for each oxide, which the added thickness mostly repeats.", "note": "This is one small glass. Its step scatters from glass to glass by 0.6 to 1.2 V, depending on the layer, so only the mean of many is a prediction. A state's shares are as the DFT code divides it among the atoms, and another division would give other shares.", "zero_of_the_shifts": "The blank only adds HfO₂ to HfO₂, which should shift nothing, yet its vacuum step lies 0.26 ± 0.05 V from that of the stack with no layer, for an unknown cause. So the zero of these shifts is unsure by about that much, and those from the blank were mostly more negative than the measured ones.", "threshold_shift_of_all_cells_V": {"mean": -0.339, "standard_error": 0.076, "cells": 128, "mean_from_the_stack_with_no_layer": -0.074}, "r2SCAN": {"vacuum_step_hafnia_less_silica_eV": -0.597, "slab_gap_eV": 4.485, "highest_filled_state_shares": {"Si": 0.0, "O": 0.95, "Hf": 0.05, "Y": 0.0, "P": 0.0}, "lowest_empty_state_shares": {"Si": 0.01, "O": 0.5, "Hf": 0.48, "Y": 0.02, "P": 0.0}, "threshold_shift_V": -0.943, "largest_force_left_eV_per_angstrom": 0.065, "dopants": {"P": {"effective_coordination_number": 3.94, "oxygen_bond_angstrom": 1.537, "share_of_its_oxygens_on_Si": 0.5, "share_of_its_oxygens_on_Hf": 0.12}, "Y": {"effective_coordination_number": 4.88, "oxygen_bond_angstrom": 2.25, "share_of_its_oxygens_on_Si": 0.42, "share_of_its_oxygens_on_Hf": 0.62}}, "Si_O_Si_bridges": 39, "oxygens_on_one_Si": 18, "O_O_bonds": 0}, "structure_from_the_learned_potentials": {"cell_angstrom": [10.5, 10.5, 30.0], "elements": "Si O Si O O O O Si Si Si O Si Si O O O O O Si O O O Si Si O O Si O O Si Si O Si O O O O O Si O O Si O O O O O Si Si O O O O Si Si O O O O O O Si Si O O O O Si O Si O O O Hf Hf O Hf Hf O Hf Hf O O O O O O O O O Hf Hf Hf O O O O O O O Hf Hf Hf Hf O O O O Hf O O O Hf O O Hf O O O O O Hf O O O O O Hf O O O O Hf O Hf Hf Hf Hf O O O O O Hf Y O P O P O O Y O O O Y O O Y O O Y O O O Y", "tags": "1111100100001101100111010101011000010011100001010010110000011100101110112221112112112111112221111212111212121111121222121121221211121111121112211111111111111111111111", "positions_angstrom": [[6.486, 6.803, 9.92], [9.676, 0.301, 10.141], [2.021, 3.742, 10.793], [7.121, 8.064, 10.617], [7.181, 0.436, 9.825], [4.228, 0.771, 6.156], [3.615, 0.023, 8.511], [10.432, 6.805, 10.307], [8.544, 1.323, 6.272], [1.654, 8.799, 6.777], [7.317, 7.693, 6.254], [6.32, 3.353, 6.309], [8.072, 4.741, 10.995], [7.668, 3.68, 9.815], [10.498, 6.438, 8.698], [3.319, 3.84, 13.418], [9.179, 5.882, 10.736], [3.289, 8.769, 6.608], [4.272, 9.977, 7.126], [6.674, 5.606, 11.154], [0.407, 10.194, 12.42], [9.526, 4.573, 18.143], [1.027, 1.058, 5.988], [6.162, 3.217, 9.296], [3.034, 5.487, 8.174], [5.492, 2.208, 10.356], [7.544, 6.204, 6.896], [8.548, 3.943, 12.34], [8.376, 9.32, 8.137], [4.792, 0.642, 14.342], [5.191, 4.92, 17.052], [3.107, 3.1, 7.283], [0.102, 6.146, 7.118], [7.594, 2.522, 5.724], [7.888, 10.376, 5.857], [0.476, 10.01, 15.103], [9.104, 5.886, 6.589], [1.35, 9.315, 8.318], [6.284, 0.971, 11.052], [0.812, 3.66, 11.798], [10.441, 8.412, 10.502], [2.081, 4.222, 7.818], [1.308, 1.248, 7.593], [0.946, 4.78, 6.81], [2.177, 1.953, 5.21], [1.047, 6.458, 11.526], [8.712, 1.345, 7.917], [7.579, 2.892, 13.178], [7.343, 9.203, 6.857], [6.665, 4.953, 6.316], [7.26, 1.644, 12.2], [1.139, 9.95, 5.73], [6.447, 3.857, 17.139], [4.006, 5.504, 9.474], [8.544, 0.18, 9.041], [5.803, 9.532, 7.248], [6.145, 2.661, 7.787], [0.892, 7.412, 6.468], [7.179, 6.339, 8.475], [6.352, 3.746, 13.71], [1.526, 3.632, 9.246], [0.349, 9.963, 10.824], [2.012, 0.276, 8.705], [4.918, 3.121, 5.472], [3.139, 4.989, 10.767], [10.025, 1.533, 5.628], [1.67, 0.26, 10.283], [10.371, 9.39, 13.715], [5.177, 4.462, 9.196], [3.613, 2.255, 5.983], [4.834, 6.875, 9.755], [8.638, 2.252, 14.318], [1.942, 9.628, 22.941], [8.948, 7.957, 24.072], [0.209, 5.52, 22.463], [1.774, 4.844, 18.344], [8.957, 2.638, 21.885], [0.152, 8.933, 17.031], [8.958, 4.531, 22.969], [3.197, 10.012, 18.609], [3.396, 4.107, 19.379], [7.199, 6.712, 24.2], [5.163, 0.233, 18.612], [7.186, 1.236, 21.714], [5.446, 1.565, 23.646], [3.779, 1.204, 21.703], [10.317, 9.017, 20.859], [5.502, 7.481, 13.674], [2.018, 2.7, 19.798], [1.327, 8.068, 18.618], [3.689, 0.229, 23.479], [7.19, 0.229, 23.49], [5.446, 7.965, 24.065], [8.499, 9.946, 19.412], [3.619, 5.878, 20.459], [4.386, 1.612, 15.588], [3.046, 1.359, 17.645], [3.701, 9.151, 24.782], [6.652, 8.459, 19.634], [8.949, 1.561, 23.662], [10.211, 0.358, 19.826], [2.255, 0.86, 15.794], [1.623, 8.216, 20.574], [3.709, 5.524, 22.462], [5.279, 2.92, 19.479], [1.948, 1.565, 23.644], [5.301, 5.841, 18.415], [1.937, 7.058, 22.265], [8.038, 0.464, 15.292], [3.714, 3.654, 21.453], [5.661, 8.68, 16.838], [1.841, 10.25, 20.015], [1.953, 2.643, 21.888], [5.459, 4.538, 22.959], [6.303, 0.057, 14.364], [0.188, 0.227, 23.489], [5.439, 7.057, 22.259], [3.698, 6.71, 24.202], [8.629, 9.599, 16.602], [0.194, 9.147, 24.79], [2.415, 9.478, 16.78], [6.881, 9.706, 18.002], [7.188, 9.15, 24.79], [9.247, 2.247, 19.722], [1.958, 4.535, 22.96], [0.199, 6.706, 24.209], [7.257, 3.688, 21.277], [7.214, 5.521, 22.461], [0.198, 3.678, 21.516], [4.861, 5.75, 15.713], [8.743, 9.563, 13.776], [5.447, 9.63, 22.93], [5.28, 7.108, 20.055], [6.923, 1.073, 16.887], [0.272, 6.176, 18.282], [8.642, 7.96, 20.253], [5.47, 2.492, 21.82], [1.945, 7.96, 24.07], [3.657, 10.011, 14.486], [7.279, 6.117, 20.437], [0.176, 1.179, 21.687], [8.951, 7.054, 22.264], [8.942, 9.624, 22.944], [5.131, 2.025, 17.568], [4.244, 8.026, 15.407], [0.313, 7.838, 13.486], [3.204, 2.431, 12.875], [0.948, 2.411, 15.91], [1.203, 6.588, 13.118], [2.654, 6.801, 13.503], [5.536, 10.236, 11.7], [0.546, 2.909, 18.099], [0.252, 6.418, 20.442], [2.978, 2.467, 11.341], [3.77, 8.448, 19.858], [4.942, 5.36, 13.477], [0.539, 5.434, 13.835], [3.991, 3.836, 17.376], [0.294, 3.306, 13.855], [9.218, 7.592, 18.436], [4.509, 1.623, 13.043], [6.779, 8.813, 12.604], [0.372, 7.094, 16.459], [2.078, 1.725, 13.659], [0.31, 0.472, 17.917], [7.594, 4.133, 19.092]]}, "structure_after_r2SCAN": {"cell_angstrom": [10.5, 10.5, 30.0], "elements": "Si O Si O O O O Si Si Si O Si Si O O O O O Si O O O Si Si O O Si O O Si Si O Si O O O O O Si O O Si O O O O O Si Si O O O O Si Si O O O O O O Si Si O O O O Si O Si O O O Hf Hf O Hf Hf O Hf Hf O O O O O O O O O Hf Hf Hf O O O O O O O Hf Hf Hf Hf O O O O Hf O O O Hf O O Hf O O O O O Hf O O O O O Hf O O O O Hf O Hf Hf Hf Hf O O O O O Hf Y O P O P O O Y O O O Y O O Y O O Y O O O Y", "tags": "1111100100001101100111010101011000010011100001010010110000011100101110112221112112112111112221111212111212121111121222121121221211121111121112211111111111111111111111", "positions_angstrom": [[6.457, 6.821, 9.887], [9.691, 0.353, 10.106], [1.92, 3.817, 10.754], [7.085, 8.094, 10.552], [7.173, 0.438, 9.81], [4.228, 0.771, 6.156], [3.615, 0.023, 8.511], [10.343, 6.817, 10.279], [8.544, 1.323, 6.272], [1.654, 8.799, 6.777], [7.317, 7.693, 6.254], [6.32, 3.353, 6.309], [7.994, 4.748, 10.979], [7.603, 3.676, 9.814], [10.498, 6.438, 8.698], [3.107, 3.791, 13.358], [9.095, 5.881, 10.699], [3.289, 8.769, 6.608], [4.272, 9.977, 7.126], [6.613, 5.638, 11.128], [0.266, 10.155, 12.374], [8.915, 4.47, 17.817], [1.027, 1.058, 5.988], [6.111, 3.214, 9.29], [3.034, 5.487, 8.174], [5.404, 2.183, 10.293], [7.544, 6.204, 6.896], [8.412, 3.909, 12.321], [8.376, 9.32, 8.137], [4.413, 0.504, 14.175], [4.689, 4.843, 16.783], [3.107, 3.1, 7.283], [0.102, 6.146, 7.118], [7.594, 2.522, 5.724], [7.888, 10.376, 5.857], [0.089, 9.93, 14.969], [9.104, 5.886, 6.589], [1.35, 9.315, 8.318], [6.173, 0.928, 10.974], [0.671, 3.743, 11.697], [10.366, 8.426, 10.427], [2.081, 4.222, 7.818], [1.308, 1.248, 7.593], [0.946, 4.78, 6.81], [2.177, 1.953, 5.21], [0.931, 6.46, 11.501], [8.712, 1.345, 7.917], [7.36, 2.882, 13.112], [7.343, 9.203, 6.857], [6.665, 4.953, 6.316], [7.085, 1.596, 12.174], [1.139, 9.95, 5.73], [5.921, 3.753, 16.872], [3.983, 5.524, 9.475], [8.544, 0.18, 9.041], [5.803, 9.532, 7.248], [6.145, 2.661, 7.787], [0.892, 7.412, 6.468], [7.179, 6.339, 8.475], [6.115, 3.754, 13.53], [1.47, 3.671, 9.21], [0.318, 9.955, 10.782], [2.012, 0.276, 8.705], [4.918, 3.121, 5.472], [3.096, 5.037, 10.776], [10.025, 1.533, 5.628], [1.669, 0.229, 10.285], [10.023, 9.356, 13.559], [5.136, 4.466, 9.207], [3.613, 2.255, 5.983], [4.806, 6.897, 9.718], [8.34, 2.249, 14.296], [1.309, 9.526, 22.619], [8.315, 7.855, 23.75], [-0.424, 5.418, 22.141], [1.166, 4.738, 18.02], [8.323, 2.539, 21.574], [-0.389, 8.846, 16.807], [8.325, 4.429, 22.647], [2.751, 10.015, 18.432], [2.767, 3.996, 19.065], [6.566, 6.61, 23.877], [4.715, 0.205, 18.406], [6.55, 1.138, 21.397], [4.814, 1.462, 23.324], [3.153, 1.088, 21.368], [9.756, 8.928, 20.578], [5.129, 7.443, 13.481], [1.378, 2.6, 19.492], [0.712, 7.91, 18.326], [3.056, 0.127, 23.156], [6.558, 0.126, 23.168], [4.813, 7.863, 23.743], [7.967, 9.843, 19.132], [3.033, 5.776, 20.117], [3.978, 1.466, 15.411], [2.576, 1.335, 17.437], [3.068, 9.049, 24.46], [6.076, 8.414, 19.44], [8.316, 1.459, 23.34], [9.646, 0.281, 19.543], [1.852, 0.769, 15.605], [1.044, 8.115, 20.252], [3.076, 5.421, 22.14], [4.678, 2.857, 19.231], [1.315, 1.463, 23.322], [4.832, 5.777, 18.118], [1.304, 6.956, 21.943], [7.63, 0.442, 15.142], [3.068, 3.554, 21.144], [5.138, 8.576, 16.673], [1.25, 10.148, 19.7], [1.31, 2.551, 21.58], [4.826, 4.435, 22.636], [5.923, -0.073, 14.232], [-0.445, 0.125, 23.167], [4.806, 6.955, 21.937], [3.066, 6.608, 23.88], [8.114, 9.492, 16.355], [-0.439, 9.045, 24.468], [2.012, 9.422, 16.634], [6.363, 9.625, 17.78], [6.555, 9.048, 24.468], [8.638, 2.156, 19.428], [1.325, 4.433, 22.638], [-0.434, 6.604, 23.886], [6.631, 3.592, 20.976], [6.581, 5.419, 22.139], [-0.438, 3.588, 21.198], [4.435, 5.684, 15.443], [8.417, 9.595, 13.558], [4.815, 9.528, 22.608], [4.712, 7.027, 19.752], [6.487, 1.029, 16.694], [-0.35, 6.07, 17.96], [8.079, 7.867, 19.982], [4.839, 2.404, 21.498], [1.312, 7.858, 23.748], [3.245, 9.913, 14.252], [6.679, 6.024, 20.135], [-0.438, 1.1, 21.389], [8.319, 6.952, 21.942], [8.309, 9.522, 22.622], [4.666, 1.974, 17.338], [3.765, 7.924, 15.18], [-0.145, 7.775, 13.32], [2.975, 2.404, 12.773], [0.538, 2.318, 15.674], [0.872, 6.594, 13.095], [2.264, 6.899, 13.588], [5.358, 10.199, 11.53], [-0.083, 2.811, 17.799], [-0.393, 6.31, 20.127], [2.826, 2.505, 11.232], [3.186, 8.367, 19.598], [4.701, 5.332, 13.248], [0.238, 5.402, 13.756], [3.468, 3.788, 17.088], [0.01, 3.27, 13.697], [8.591, 7.472, 18.154], [4.251, 1.548, 12.914], [6.499, 8.746, 12.519], [-0.248, 7.037, 16.158], [1.803, 1.704, 13.477], [-0.279, 0.425, 17.632], [7.017, 4.095, 18.821]]}, "run_times": ["melt and quench of 2 cells with the learned potential PET-MAD, 64 runs (166 atoms): 2,109 to 5,119 s each on 4 vCPUs (AMD EPYC, Intel Xeon).", "r²SCAN relaxation, 128 runs (166 atoms): 110 to 1,414 s each on 16 vCPUs (AMD EPYC, Intel Xeon).", "HSE06 single point, 4 runs (166 atoms): 738 to 1,141 s each on 16 vCPUs (Intel Xeon)."]}